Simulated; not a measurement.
{"formula": "NaBaVF6", "space_group": "P312", "property": "relaxed structure and formation energy", "method": {"name": "r²SCAN+U (U = 1 eV on V)", "program": "dft", "known_error": "On oxides and halides with a U in our tests, it missed measured formation enthalpies by 0.03 eV per atom and volumes by 1% on average. Its competing phases and elements may have used any of our builds. Put on one zero, their energies agreed within 0.13 meV per atom in nine of ten, but about one magnetic run in fifty ended in another state."}, "notes": ["A learned potential took the relaxation's first steps, and DFT finished it. No distortion of lower symmetry was looked for, except any that an order of spins or orbitals brings, so the crystal may be unstable against one.", "The hull is built from a list of measured and predicted phases of these elements, in the same method. Most of those were relaxed by a learned potential and then loosely by DFT, which in a few left the potential's cell as it was.", "The energies of the metals with a U, and of O₂, F₂ and Cl₂, each have a shift that is fitted to measured formation enthalpies.", "In our tests on fluorides of Cr and Co, the method favoured the metal's higher valence by about 0.2 eV per metal atom, which bears on the energy above the hull.", "The formation energy is relative to bcc Na, bcc Ba, V's fitted energy and F₂'s fitted energy.", "In our tests on five chlorides and bromides, the gap in r²SCAN with a U was up to 1.5 eV too narrow. We have tested no fluoride, whose gap may be several eV too narrow.", "r²SCAN+U can choose the wrong magnetic order, or give one to a crystal that really has none."], "caution": "Some of these results are doubtful; see the notes after them.", "values": {"formation_energy_eV_per_atom": -3.512, "energy_above_hull_meV_per_atom": 26, "band_gap_eV": 1.89, "gap_is_direct": false, "least_direct_gap_eV": 1.91, "density_g_per_cm3": 3.66, "volume_Å3_per_atom": 16.4, "magnetic_order": "ferromagnetic", "kind_of_order_is_decided_in_this_method": false, "net_moment_μB_per_formula_unit": 2.0, "dimensions_of_bonding": 3, "is_polar": false, "nearest_neighbours_Å": {"V–F": 1.95, "Na–F": 2.26, "Ba–F": 2.61}, "neighbours": {"Na": "6 F at 2.26 Å [NaF₆ octahedron, angles 73 to 98°]", "Ba": "6 F at 2.61 Å [BaF₆ octahedron, angles 86 to 100°]", "V": "6 F at 1.95 Å [VF₆ octahedron]", "F": "1 V at 1.95 Å, 1 Na at 2.26 Å and 1 Ba at 2.61 Å"}, "shortest_distances_of_other_pairs_Å": {"Na–V": 3.24}, "lowest_mixture_of_other_formulas": [{"formula": "BaVF5", "space_group": "P2_12_12_1", "share_of_atoms": 0.518, "formation_energy_eV_per_atom": -3.684, "structure_is_by_analogy": true}, {"formula": "Na3VF6", "space_group": "P2_1/c", "share_of_atoms": 0.37, "formation_energy_eV_per_atom": -3.127, "structure_is_from": "the Materials Project"}, {"formula": "BaF2", "space_group": "Fm-3m", "share_of_atoms": 0.111, "formation_energy_eV_per_atom": -4.197, "structure_is_from": "the Materials Project"}], "energy_above_that_mixture_meV_per_atom": 22}, "structure": {"cell": {"a": 5.607, "c": 5.421}, "sites": [["Na", "1a", 0, 0, 0], ["Ba", "1d", "1/3", "2/3", 0.5], ["V", "1e", "2/3", "1/3", 0], ["F", "6l", 0.3754, 0.0535, 0.7952]], "relaxed_in": "r²SCAN+U (U = 1 eV on V)", "before_relaxation": {"source": "a calculated one from the Alexandria database", "space_group": "P312", "cell": {"a": 5.711, "c": 5.478}, "sites": [["Na", "1a", 0, 0, 0], ["Ba", "1d", "1/3", "2/3", 0.5], ["V", "1e", "2/3", "1/3", 0], ["F", "6l", 0.3759, 0.053, 0.7934]]}}, "notes_on_the_results": {"notes": ["The lowest orders that were compared lie within 1 meV per magnetic atom of each other, so in this method the crystal would order only below about 10 K, if at all, unless other pairs of spins couple more strongly.", "Through its 6 F, Na shares edges with 3 V, and corners with 6 Ba. Through its 6 F, Ba shares corners with 6 Na and 6 V. Through its 6 F, V shares edges with 3 Na, and corners with 6 Ba.", "The crystal lies 26 meV per atom above another structure of this formula, one from the Materials Project in space group Pna2_1. That structure has a formation energy of −3.538 eV per atom and 14.7 Å³ per atom, and is listed with 72 atoms in its primitive cell. On its own mesh of k-points, that structure's gap is 1.9 eV in r²SCAN+U (a full calculation may find another magnetic order, and a gap that differs by about 1 eV).", "The magnetic order is undecided, since the lowest states are too close to rank with confidence.", "Occupations of the d shells' natural orbitals, out of 1 for each spin, with U = 1 eV on V: V, majority 0.99 × 2, 0.20 × 2, 0.11 and minority 0.18 × 2, 0.09, 0.07 × 2.", "The electrons with a U may settle in several states, and this is the lowest that a search found in this cell.", "The band gap is indirect, from M to Γ. Both edges of the gap belong to the majority spin. The least direct gap within one spin lies at a point near k = (0, 0, 0.12). Here k is in the reciprocal axes of the conventional cell."]}, "run_times": {"relaxation_and_ground_state": ["The learned potential PET-OMat, first guess at the structure, which DFT may not use (9 atoms): 18 s on 4 vCPUs (AMD EPYC).", "r²SCAN+U single point, 9 runs (spin-polarised): from 13 s (9 atoms, 4×4×4 k-mesh, light settings) to 54 s (9 atoms, 384 k-points) on 4 vCPUs (Intel Xeon), summing to 3.9 min.", "r²SCAN+U single point (18 atoms, 192 k-points, spin-polarised): 71 s on 16 vCPUs (Intel Xeon).", "r²SCAN+U search for the lowest filling of the orbitals, 2 runs (9 atoms, 3×3×3 k-mesh, spin-polarised, light settings): 13 to 37 s each on 4 vCPUs (Intel Xeon).", "r²SCAN+U relaxation (9 atoms, 80 k-points, spin-polarised, 5 steps): 31 s on 4 vCPUs (Intel Xeon).", "r²SCAN+U single point (9 atoms, 4×4×4 k-mesh, light settings): 18 s on 4 vCPUs (Intel Xeon).", "r²SCAN+U single point with band energies, 2 runs (9 atoms, 384 k-points, spin-polarised): 23 s (bands at 33 k-points) and 30 s (bands at 65 k-points) on 16 vCPUs (Intel Xeon).", "Together these used 57 vCPU-minutes."]}}